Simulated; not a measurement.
{"formula": "Nd2NCl3", "space_group": "Pbcn", "property": "refractive index and optical absorption", "method": {"name": "r²SCAN by independent particles, moved to HSE06's gap, without excitons, local fields, phonons or spin–orbit coupling", "program": "our DFT code"}, "notes": ["The 4f electrons of Nd are held in the core, so every transition from or to them is missing, and the real crystal can absorb light below these onsets.", "The onsets rest on HSE06's gap, which is too narrow in such halides, and leave out excitons, which lower a real edge and so take back part of that error. In our tests on five, that gap lay from 1.5 eV under the measured edge of absorption to 0.3 above it.", "The remaining notes are on the crystal's structure and ground state.", "Nd is calculated as trivalent, with its 4f electrons held in the core, so their moment and levels are left out. Its PAW file is pslibrary's, regenerated with an added f projector that was set by agreement with VASP.", "The gap in r²SCAN is usually too narrow, but the 4f levels that are left out, above all Pr's and Tb's, can really lie inside a wide gap, and make the real one narrower still."], "caution": "The crystal's structure or ground state is in some doubt; see the notes after the results.", "structure": {"cell": {"a": 13.475, "b": 6.88, "c": 6.273}, "sites": [["Nd", "8d", 0.0921, 0.1759, 0.0058], ["N", "4c", 0, 0.9925, 0.25], ["Cl", "4c", 0, 0.5017, 0.25], ["Cl", "8d", 0.2173, 0.1418, 0.3991]], "relaxed_in": "r²SCAN", "starting_structure": "a calculated one from the Materials Project"}, "values": {"refractive_index_at_long_wavelengths": 2.02, "electronic_permittivity": 4.09, "refractive_index_at_589_nm": 2.08, "refractive_index_at_589_nm_by_polarisation": {"along a": 2.06, "along b": 2.05, "along c": 2.12}, "birefringence_at_long_wavelengths": 0.056, "birefringence_at_589_nm": 0.067, "abbe_number": 25, "onset_of_direct_absorption_at_1_per_μm_eV": 4.62, "onset_above_band_gap_eV": 0.17, "onset_of_direct_absorption_at_10_per_μm_eV": 4.86, "direct_absorption_at_589_nm_per_μm": 0, "efficiency_of_an_ideal_solar_cell_0.5_μm_thick_by_direct_absorption_percent": 0.0}, "ground_state": {"method": "r²SCAN", "program": "our DFT code", "energy_above_hull_meV_per_atom": 0, "magnetic_order_without_4f_moments": "none"}, "notes_on_the_results": {"notes": ["Every transition is moved up by 0.69 eV, which makes the least direct gap 4.52 eV, as in HSE06. The band gap in HSE06 is 4.45 eV, and without phonons nothing is absorbed between the two.", "The transition across r²SCAN's least direct gap, at Γ, is weak: its Kane energy 2|p|²/m is 0.35 eV, as a mean over polarisations (1.0 along a, 0.00 along b and 0.00 along c). The first transition at that point whose mean Kane energy is 1 eV or more lies 0.47 eV higher.", "Some polarisation reaches 1 per μm at 4.55 eV, and at 4.75 eV all of them do, a spread of 0.19 eV. By axis, it is first reached at 4.55 eV along a, 4.75 eV along b and 4.61 eV along c.", "Up to 12 eV, the mean ε₂, smoothed, has peaks of 4.6 at 5.3 eV and 6.1 at 8.8 eV.", "The remaining notes are on the crystal's structure and ground state.", "Learned potentials relaxed some other structures of this formula and put them higher, and DFT didn't calculate them, so one may still be lower."], "on_the_method": {"known_error": "We have no test with 4f electrons held in the core, and in our tests on 54 other crystals with direct gaps over 1.2 eV, it missed the refractive index measured below the gap by 3% on average."}}, "run_times": {"this_property": ["Our DFT code, HSE06 single point with band energies (24 atoms, 8 k-points, bands at 7 k-points): 4.5 min on 16 vCPUs (AMD EPYC).", "Our DFT code, r²SCAN single point with independent-particle optics, 2 runs (24 atoms, 36 k-points): 48 s (1 k-point for the optics, 94 empty bands) and 15 min (147 empty bands) on 4 vCPUs (AMD EPYC).", "Together these used 2.2 vCPU-hours."]}}